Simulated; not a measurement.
{"formula": "Sr5Bi3", "space_group": "P6_3/mcm", "property": "magnetic moments under pressure", "method": {"name": "r²SCAN+rVV10, from cells of slightly less and more volume with the shape and atoms relaxed, at 0 K", "program": "dft", "known_error": "In our tests of r²SCAN on three strongly magnetic metals, the net moment's fall with pressure was within 12% of the measured one in two of them, but three times too small in YFe₂, and in 29 crystals whose d ln m/d ln V was 1 or more, another meta-GGA found no magnetic order in half, and typically differed by a factor of two in the rest."}, "notes": ["The values leave out spin–orbit coupling.", "The remaining notes are on the crystal's structure and ground state.", "r²SCAN+rVV10 can give a metal moments that are too large, or that the real one lacks, and can choose the wrong order."], "caution": "The crystal's structure or ground state is in some doubt; see the notes after the results.", "values": {"log_moment_slope_with_log_volume": -0.15, "hydrostatic_bulk_modulus_GPa": 29.5}, "structure": {"cell": {"a": 9.672, "c": 7.479}, "sites": [["Sr", "4d", "1/3", "2/3", 0], ["Sr", "6g", 0.2518, 0, 0.25], ["Bi", "6g", 0.6097, 0, 0.25]], "relaxed_in": "r²SCAN+rVV10", "starting_structure": "a calculated one from the Materials Project"}, "ground_state": {"method": "r²SCAN+rVV10", "program": "dft", "energy_above_hull_meV_per_atom": 0, "magnetic_order": "ferromagnetic", "kind_of_order_is_decided_in_this_method": false}, "notes_on_the_results": {"notes": ["With 2% less and more volume (steps of 0.02 in ln V), and the shape and atoms relaxed, in the same magnetic order, the pressure changes by +0.62 and −0.56 GPa, which is a bulk modulus of 29.5 GPa. Each 1% of volume changes a by 0.22% and c by 0.56%.", "The integral of the spin density's size, which is 0.12 μB per atom, changes by +0.33% when squeezed and by −0.26% when stretched, so d ln m/d ln V is −0.15. The net moment changes by +0.006 and −0.005 μB per formula unit.", "The remaining notes are on the crystal's structure and ground state.", "The magnetic order is undecided, since a rougher run with opposed spins, which are slight within the atomic spheres, ended near or below parallel spins and wasn't followed up."]}, "run_times": {"this_property": ["r²SCAN+rVV10 relaxation in a fixed cell, 5 runs (16 atoms, 175 k-points, spin-polarised): from 27 s (1 step) to 46 s (3 steps) on 16 vCPUs (AMD EPYC), summing to 3.1 min."]}}